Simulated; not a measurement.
{"formula": "MgAs4", "space_group": "P4_12_12", "property": "point defect", "of": {"defect": "As vacancy", "site": ["As", "8b", 0.0205, 0.9007, 0.1251]}, "method": {"name": "DD-RSH-CAM supercell at one k-point, with the atoms held where r²SCAN left them after a search in PBEsol, and corrected for its size", "program": "VASP 6.6.1, with our DFT code for the band gap and the permittivities, and pydefect 0.10.1 for the correction"}, "notes": ["Only the nearest neighbours are listed, so longer bonds may be left out.", "The remaining notes are on the crystal's structure and ground state.", "The gap in r²SCAN is typically 20 to 30% too narrow, by our tests."], "values": {"host_band_gap_eV": 1.47, "stable_charges": [1, -1], "further_charges_may_be_stable": true, "transition_levels": [{"charges": "+1/-1", "above_valence_band_eV": 0.96, "below_conduction_band_eV": 0.51}]}, "structure": {"cell": {"a": 5.435, "c": 15.895}, "sites": [["Mg", "4a", 0.1974, 0.1974, 0], ["As", "8b", 0.0205, 0.9007, 0.1251], ["As", "8b", 0.0692, 0.676, 0.7975]], "relaxed_in": "r²SCAN", "starting_structure": "a measured one from the Crystallography Open Database"}, "ground_state": {"method": "r²SCAN", "program": "our DFT code", "energy_above_hull_meV_per_atom": 0, "magnetic_order": "none"}, "notes_on_the_results": {"notes": ["Charges from +3 to −1 were calculated, in a supercell of 80 atoms whose images lie 10.9 Å apart. There, at one mean-value k-point, away from Γ, VASP relaxed 16 defect structures with PBEsol, and then, with r²SCAN, the best at each charge that the defect held. A relaxation stops, often at its first step in the second functional, once it is predicted to gain under 4 meV more in the first or 8 meV in the second, and that gain is counted. One that runs out of steps may have up to 50 meV left. The size correction (after Kumagai and Oba) uses a static permittivity of 12.5 to 15.4 by axis. Of two sites it is on the one that is lowest at a charge of +1, by 0.15 eV in PBEsol. Its other charges were started only there, and on another site its levels may differ.", "VASP then ran DD-RSH-CAM on three of the defect's structures and on the perfect cell, with the atoms held. Those are the states that were stable in r²SCAN or might become so, and the hybrid hasn't tested any other charge. The valence-band top is the perfect cell's highest level, moved by r²SCAN's step from its k-point to the true top, and the gap of 1.5 eV is DD-RSH-CAM's by our DFT code. DD-RSH-CAM's share of exact exchange falls from 100% at short range to 9% at long range, which is the inverse of the crystal's electronic permittivity, and is half way between at 0.4 Å.", "As the Fermi level rises through the gap, the defect's charge goes from +1 to −1. (+1/−1) lies 0.96 eV above the valence-band top and 0.51 eV below the conduction-band bottom. It takes more than one electron at once, but there the charge 0 lies 0.05 eV higher, so near that a negative U isn't shown.", "Counting from the valence-band top, the study from r²SCAN's energies, in HSE06's gap of 1.5 eV, has (+1/−1) at 0.86 eV. That puts (+1/−1) 0.61 eV below HSE06's conduction-band bottom.", "At a charge of +1, one As atom nearby moves 1.1 Å, to lie between two empty sites, and then has 3 As at 2.47 to 2.61 Å. At a charge of −1, its 2 nearest As (at first 2.43 Å away) move by 0.1 to 0.4 Å inwards, and its 2 nearest Mg (at first 2.74 Å away) move about 0.1 Å outwards."], "on_the_method": {"known_error": "This sort of defect wasn't checked systematically, but donors' levels deeper than 0.1 eV were 0.4 eV from measured ones on average, and anion vacancies' 0.2 eV."}}, "run_times": {"this_property": ["Our DFT code, r²SCAN DFPT permittivity and Born charges with their ground state (20 atoms, 50 k-points, further k-points of its own for the field's response): 73 s on 16 vCPUs (AMD EPYC).", "Our DFT code, RPA@r²SCAN dielectric matrix at one q-point with its ground state (20 atoms, 2 k-points, 1,959 empty bands, 150 eV screening cutoff): 1.7 min on 16 vCPUs (Intel Xeon).", "Our DFT code, DD-RSH-CAM single point (20 atoms, 36 k-points): 3.8 min on 16 vCPUs (Intel Xeon).", "Our DFT code, DD-RSH-CAM's screened stand-in single point with band energies (20 atoms, 36 k-points, bands at 3 k-points): 10 min on 16 vCPUs (Intel Xeon).", "Our DFT code, r²SCAN single point (20 atoms, 18 k-points): 17 s on 4 vCPUs (Intel Xeon).", "Our DFT code, HSE06 single point with band energies (20 atoms, 36 k-points, bands at 3 k-points): 4.5 min on 16 vCPUs (Intel Xeon).", "Our DFT code, r²SCAN single point with band energies (20 atoms, 36 k-points, bands at 4 k-points): 36 s on 4 vCPUs (Intel Xeon).", "Our DFT code, r²SCAN DFPT Γ-point phonons, permittivity and Born charges with their ground state (20 atoms, 50 k-points, further k-points of its own for the field's response): 3.2 min on 16 vCPUs (AMD EPYC).", "pydefect, finite-size charge corrections, 17 runs: 2 to 3 s each on 4 vCPUs (AMD EPYC), summing to 44 s.", "Its runs, timed or not, include those on the perfect crystal, and the semilocal search for the defect's structures."]}}